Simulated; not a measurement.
{"formula": "Hf3Au2Ga4", "space_group": "C2/m", "property": "relaxed structure and formation energy", "method": {"name": "r²SCAN", "program": "our DFT code", "known_error": "On alloys and other crystals with few anions or none in our tests, it missed measured formation enthalpies by 0.05 eV per atom and volumes by 1.5% on average. Its competing phases and elements may have used any of our builds. Put on one zero, their energies agreed within 0.13 meV per atom in nine of ten, but about one magnetic run in fifty ended in another state."}, "notes": ["A learned potential took the relaxation's first steps, and DFT finished it. No distortion of lower symmetry was looked for, except any that an order of spins or orbitals brings, so the crystal may be unstable against one.", "In our tests the cohesive energies of 22 transition metals missed by 0.4 eV per atom on average, and a compound carries its elements' errors in proportion.", "The states at the Fermi level are averaged over about 0.1 eV.", "A label such as Hf1 counts that element's sites, in the structure's order.", "The formation energy is relative to hcp Hf, fcc Au and α-Ga.", "Our list of phases has no other structure of this formula, so none was compared."], "values": {"formation_energy_eV_per_atom": -0.498, "energy_above_hull_meV_per_atom": 59, "cohesive_energy_eV_per_atom": 4.64, "band_gap_eV": 0.0, "states_at_fermi_level_per_eV_per_atom": 0.4, "unenhanced_sommerfeld_coefficient_mJ_per_K2_per_mol_of_atoms": 0.94, "density_g_per_cm3": 12.7, "volume_Å3_per_atom": 17.56, "magnetic_order": "none", "formation_energy_with_spin_orbit_eV_per_atom": -0.514, "band_gap_with_spin_orbit_eV": 0.0, "states_at_fermi_level_with_spin_orbit_per_eV_per_atom": 0.41, "dimensions_of_bonding": 3, "is_polar": false, "nearest_neighbours_Å": {"Ga–Ga": 2.51, "Au–Ga": 2.53, "Hf–Ga": 2.88}, "neighbours": {"Hf1": "8 Ga (2 at 2.95, 4 at 3.00 and 2 at 3.03 Å), 4 Au at 3.04 Å and 2 Hf at 3.18 Å", "Hf2": "8 Ga at 2.88 to 3.05 Å, 4 Au (1 at 2.96, 2 at 2.97 and 1 at 3.03 Å) and 2 Hf at 3.14 and 3.18 Å", "Au": "5 Ga (3 at 2.53 to 2.55 and 2 at 2.98 to 3.28 Å) and 6 Hf at 2.96 to 3.04 Å", "Ga1": "2 Ga at 2.52 and 3.23 Å, 3 Au (2 at 2.55 and 1 at 2.98 Å) and 6 Hf at 2.97 to 3.05 Å", "Ga2": "3 Ga (2 at 2.51 and 1 at 3.23 Å), 2 Au at 2.53 and 3.28 Å and 6 Hf at 2.88 to 3.00 Å"}, "shortest_distances_of_other_pairs_Å": {"Au–Au": 3.9}, "lowest_mixture_of_other_formulas": [{"formula": "HfAuGa", "space_group": "P6_3mc", "share_of_atoms": 0.667, "formation_energy_eV_per_atom": -0.586, "structure_is_from": "our own calculations"}, {"formula": "HfGa2", "space_group": "I4_1/amd", "share_of_atoms": 0.333, "formation_energy_eV_per_atom": -0.501, "structure_is_from": "the Materials Project"}], "energy_above_that_mixture_meV_per_atom": 59}, "structure": {"cell": {"a": 9.865, "b": 4.391, "c": 8.22, "beta": 117.44}, "sites": [["Hf", "2a", 0, 0, 0], ["Hf", "4i", 0.3397, 0, 0.3255], ["Au", "4i", 0.3761, 0, 0.7128], ["Ga", "4i", 0.063, 0, 0.3972], ["Ga", "4i", 0.2761, 0, 0.9464]], "relaxed_in": "r²SCAN", "before_relaxation": {"source": "a calculated one from the Alexandria database", "space_group": "C2/m", "cell": {"a": 9.924, "b": 4.45, "c": 8.301, "beta": 118.29}, "sites": [["Hf", "2a", 0, 0, 0], ["Hf", "4i", 0.3379, 0, 0.3272], ["Au", "4i", 0.3829, 0, 0.7193], ["Ga", "4i", 0.0621, 0, 0.3967], ["Ga", "4i", 0.2752, 0, 0.9459]]}}, "notes_on_the_results": {"notes": ["The values with spin–orbit coupling rest on a further run, with no atom moved. All the others leave it out. In our tests on six compounds, our DFT code and VASP differed by 0.01 eV per atom on average in the coupling's effect on the formation energy. The coupling's change in the states at the Fermi level is only rough, above all near a band's edge, since its tetrahedra aren't corrected for the bands' curvature.", "The hull is built from a list of measured and predicted phases of these elements, in the same method. Most of those were relaxed by a learned potential and then loosely by DFT, which in a few left the potential's cell as it was. Where a further search of such a phase's structure and magnetic order ended lower and lowers the hull, that result counts.", "No lower state came from starting with parallel spins."]}, "run_times": {"relaxation_and_ground_state": ["The learned potential PET-MAD, first guess at the structure, which DFT may not use (9 atoms): 11 s on 4 vCPUs (AMD EPYC).", "Our DFT code, r²SCAN single point, 2 runs (9 atoms): 10 s (72 k-points, spin-polarised) and 26 s (240 k-points, light settings) on 4 vCPUs.", "Our DFT code, r²SCAN single point, 3 runs (9 atoms): from 11 s (240 k-points, spin-polarised, light settings) to 16 s (576 k-points) on 16 vCPUs (Intel Xeon), summing to 38 s.", "Our DFT code, r²SCAN relaxation (9 atoms, 240 k-points, 6 steps): 24 s on 16 vCPUs (Intel Xeon).", "Our DFT code, r²SCAN single point with band energies (9 atoms, 288 k-points, bands at 414 k-points): 25 s on 16 vCPUs (Intel Xeon).", "Our DFT code, r²SCAN single point with density of states (9 atoms, 120 k-points, 960-point k-mesh for the density of states): 17 s on 16 vCPUs (Intel Xeon).", "Our DFT code, r²SCAN+SOC single point with density of states (9 atoms, 120 k-points, 960-point k-mesh for the density of states): 72 s on 16 vCPUs (Intel Xeon).", "Together these used 50 vCPU-minutes."]}}